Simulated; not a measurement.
{"formula": "DyMn4Al8", "space_group": "I4/mmm", "property": "orbital make-up of the electronic states", "method": {"name": "r²SCAN, with Löwdin's projections of the states", "program": "our DFT code", "known_error": "In our tests on 61 crystals, our DFT code and VASP agreed within 0.05 eV on a centre and 1 point on a share nine times in ten, but another choice of orbitals often changes a share by 10 to 60% of itself, and typically moves a centre by 0.1 eV, or by 0.3 for an early metal's d and 0.7 for a metal's p."}, "notes": ["Our DFT code projects the states on free atoms' orbitals, made orthogonal by Löwdin's method, and our own script averages over energy, so counts and shares are approximate.", "A shell's centre is the mean energy of the middle 80% of its filled states, over all its element's atoms, and its marks are the means around their 10% and 90% points. Its count includes its share of the bonds, so a formally empty shell has one too.", "Energies are from the Fermi level, and states are counted down to −12 eV, or −17 for Dy 5d and Al 3p. A shell may have gaps between its marks, so its centre is a mean and needn't be a level. Weight in a distant band can pull a mark far out, and the centre too.", "Densities of states are of both spins, and are converged to about 5%, except beside narrow peaks and in dips. Those at the Fermi level are averaged over about 0.1 eV, so beside a steep edge they take in its tail.", "The rest of the states lies in shells that aren't named, such as most elements' outer s, or in no orbital, as between the atoms. Most metals' empty p shells aren't projected on, so their neighbours' counts and shares take in part of that weight.", "The d shell of Dy is wide enough to take in part of the neighbours' states, so its weight in the filled states and at the Fermi level can be too high.", "The remaining notes are on the crystal's structure and ground state.", "Dy is calculated as trivalent, with its 4f electrons held in the core, so their moment and levels are left out. Its PAW file is pslibrary's, regenerated with an added f projector that was set by agreement with VASP.", "A non-collinear magnetic order, of which none was calculated, may be lower.", "r²SCAN can give a metal moments that are too large, or that the real one lacks, and can choose the wrong order."], "caution": "The crystal's structure or ground state is in some doubt; see the notes after the results.", "structure": {"cell": {"a": 8.885, "c": 5.084}, "sites": [["Dy", "2a", 0, 0, 0], ["Mn", "8f", 0.25, 0.25, 0.25], ["Al", "8i", 0.3419, 0, 0], ["Al", "8j", 0.279, 0.5, 0]], "relaxed_in": "r²SCAN", "starting_structure": "a calculated one from the Materials Project"}, "values": {"filled_shells": {"Dy 5d": {"electrons_per_atom": 2.4, "centre_eV": -2.51, "lower_mark_eV": -6.1, "upper_mark_eV": -0.6}, "Mn 3d": {"electrons_per_atom": 5.9, "centre_eV": -2.39, "lower_mark_eV": -4.1, "upper_mark_eV": -0.6}, "Al 3p": {"electrons_per_atom": 2.3, "centre_eV": -3.64, "lower_mark_eV": -7.6, "upper_mark_eV": -0.9}}, "states_at_the_fermi_level_per_eV_per_atom": 0.3, "mean_states_per_eV_per_atom_in_ranges_from_the_fermi_level": {"−1.5 to 0 eV": 0.6, "−0.3 to 0 eV": 0.43, "0 to 0.3 eV": 0.29, "0 to 1.5 eV": 0.56}, "shares_at_the_fermi_level_percent": {"Mn 3d": 53, "Al 3p": 25, "Dy 5d": 7, "the rest": 14}, "states_at_the_fermi_level_per_eV_per_atom_of_its_element": {"Dy 5d": 0.29, "Mn 3d": 0.51, "Al 3p": 0.12}}, "ground_state": {"method": "r²SCAN", "program": "our DFT code", "energy_above_hull_meV_per_atom": 0, "magnetic_order_without_4f_moments": "antiferromagnetic"}, "notes_on_the_results": {"notes": ["Within 1.5 eV of the Fermi level the density of states, per eV and atom and averaged over about 0.1 eV, is highest (0.77) at −1.30 eV. Within 1.5 eV of the Fermi level it is lowest (0.27) at +0.10 eV.", "The remaining notes are on the crystal's structure and ground state.", "Against the structure on which the magnetic orders were first compared, the lowest one's relaxation strains the crystal by up to 2.3% and shifts atoms by up to 0.04 Å."]}, "run_times": {"this_property": ["Our DFT code, r²SCAN single point with density of states (26 atoms, 112 k-points, 832-point k-mesh for the density of states, spin-polarised): 57 s on 16 vCPUs (AMD EPYC)."]}}